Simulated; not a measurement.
{"formula": "Ca4Ag3Ga", "space_group": "P4/mmm", "property": "relaxed structure and formation energy", "method": {"name": "r²SCAN", "program": "dft", "known_error": "On alloys and other crystals with few anions or none in our tests, it missed measured formation enthalpies by 0.05 eV per atom and volumes by 1.5% on average. Its competing phases and elements may have used any of our builds. Put on one zero, their energies agreed within 0.13 meV per atom in nine of ten, but about one magnetic run in fifty ended in another state."}, "notes": ["A learned potential took the relaxation's first steps, and DFT finished it. No distortion of lower symmetry was looked for, except any that an order of spins or orbitals brings, so the crystal may be unstable against one.", "The hull is built from a list of measured and predicted phases of these elements, in the same method. Most of those were relaxed by a learned potential and then loosely by DFT, which in a few left the potential's cell as it was.", "In our tests the cohesive energies of 22 transition metals missed by 0.4 eV per atom on average, and a compound carries its elements' errors in proportion.", "The states at the Fermi level are averaged over about 0.1 eV.", "A label such as Ca1 counts that element's sites, in the structure's order.", "The formation energy is relative to fcc Ca, fcc Ag and α-Ga."], "values": {"formation_energy_eV_per_atom": -0.331, "energy_above_hull_meV_per_atom": 34, "cohesive_energy_eV_per_atom": 2.8, "band_gap_eV": 0.0, "states_at_fermi_level_per_eV_per_atom": 0.66, "unenhanced_sommerfeld_coefficient_mJ_per_K2_per_mol_of_atoms": 1.56, "density_g_per_cm3": 4.63, "volume_Å3_per_atom": 24.84, "magnetic_order": "none", "dimensions_of_bonding": 3, "is_polar": false, "nearest_neighbours_Å": {"Ca–Ga": 3.16, "Ca–Ag": 3.18}, "neighbours": {"Ca1": "8 Ag (4 at 3.18 and 4 at 3.20 Å) and 6 Ca (4 at 3.64, 1 at 3.74 and 1 at 3.78 Å)", "Ca2": "4 Ga at 3.16 Å, 4 Ag at 3.19 Å and 5 Ca (4 at 3.64 and 1 at 3.66 Å)", "Ag1": "8 Ca at 3.18 Å and 4 Ag at 3.64 Å", "Ag2": "8 Ca (4 at 3.19 and 4 at 3.20 Å) and 4 Ag at 3.64 Å", "Ga": "8 Ca at 3.16 Å [cube]"}, "shortest_distances_of_other_pairs_Å": {"Ga–Ga": 3.64, "Ag–Ga": 3.71}, "lowest_mixture_of_other_formulas": [{"formula": "CaAg", "space_group": "Pnma", "share_of_atoms": 0.719, "formation_energy_eV_per_atom": -0.308, "structure_is_by_analogy": true}, {"formula": "Ca8Ga7", "space_group": "P2_13", "share_of_atoms": 0.234, "formation_energy_eV_per_atom": -0.519, "structure_is_by_analogy": true}, {"formula": "CaAgGa", "space_group": "Imm2", "share_of_atoms": 0.047, "formation_energy_eV_per_atom": -0.464, "structure_is_by_analogy": true}], "energy_above_that_mixture_meV_per_atom": 34}, "structure": {"cell": {"a": 3.645, "c": 14.956}, "sites": [["Ca", "2g", 0, 0, 0.125], ["Ca", "2g", 0, 0, 0.3778], ["Ag", "1c", 0.5, 0.5, 0], ["Ag", "2h", 0.5, 0.5, 0.2517], ["Ga", "1d", 0.5, 0.5, 0.5]], "relaxed_in": "r²SCAN", "before_relaxation": {"source": "a calculated one from the Alexandria database", "space_group": "P4/mmm", "cell": {"a": 3.7, "c": 14.876}, "sites": [["Ca", "2g", 0, 0, 0.1249], ["Ca", "2g", 0, 0, 0.3778], ["Ag", "1c", 0.5, 0.5, 0], ["Ag", "2h", 0.5, 0.5, 0.2518], ["Ga", "1d", 0.5, 0.5, 0.5]]}}, "notes_on_the_results": {"notes": ["Another structure of this formula, one from Alexandria in space group Pmm2, lies 11 meV per atom below the crystal. That structure has a formation energy of −0.341 eV per atom and 26.6 Å³ per atom, and is listed with 8 atoms in its primitive cell. On its own mesh of k-points, that structure's gap is zero in r²SCAN.", "The CaAg in the mixture lies 2 meV per atom below a measured form, which is in space group Cmcm (COD 1509163).", "No lower state came from starting with parallel spins."]}, "run_times": {"relaxation_and_ground_state": ["The learned potential PET-MAD, first guess at the structure, which DFT may not use (8 atoms): 11 s on 4 vCPUs (Intel Xeon).", "r²SCAN single point, 5 runs (8 atoms): from 10 s (196 k-points, light settings) to 21 s (484 k-points) on 4 vCPUs, summing to 81 s.", "r²SCAN relaxation (8 atoms, 196 k-points, 6 steps): 20 s on 4 vCPUs (AMD EPYC).", "r²SCAN relaxation (8 atoms, 484 k-points, 4 steps): 7 s on 16 vCPUs (AMD EPYC).", "r²SCAN single point with band energies (8 atoms, 256 k-points, bands at 123 k-points): 33 s on 16 vCPUs (Intel Xeon).", "Together these used 18 vCPU-minutes."]}}